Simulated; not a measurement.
{"formula": "Na2ErYTe4", "space_group": "P2/m", "property": "refractive index and optical absorption", "method": {"name": "r²SCAN+rVV10 by independent particles, moved to HSE06's gap, without excitons, local fields, phonons or spin–orbit coupling", "program": "our DFT code", "known_error": "We have no test with 4f electrons held in the core, and in our tests on 54 other crystals with direct gaps over 1.2 eV, it missed the refractive index measured below the gap by 3% on average."}, "notes": ["If p, d or f levels of Te form a band edge, spin–orbit coupling mixes them, which can brighten a weak or forbidden transition, though not one that parity forbids, and can shrink the spread between polarisations. The 4f electrons of Er are held in the core, so every transition from or to them is missing, and the real crystal can absorb light below these onsets.", "The onsets share the error of HSE06's gap. In our tests on six semiconductors with 4f electrons in the core, HSE06's gap was narrower than the measured one, mostly an edge of absorption, by 0.35 eV on average and by up to 0.6.", "The remaining notes are on the crystal's structure and ground state.", "Er is calculated as trivalent, with its 4f electrons held in the core, so their moment and levels are left out. Its PAW file is pslibrary's, regenerated with an added f projector that was set by agreement with VASP.", "The gap in r²SCAN+rVV10 is typically 20 to 30% too narrow, by our tests.", "With spin–orbit coupling a gap in r²SCAN+rVV10 is usually too narrow, so it needn't be nearer the real one than the gap without.", "The ground state's values with spin–orbit coupling are our DFT code's without it, plus the changes that VASP finds in r²SCAN, since our DFT code can't add it with our PAW files that hold 4f electrons in the core."], "caution": "Some of these results are doubtful; see the notes after them.", "values": {"refractive_index_at_long_wavelengths": 2.6, "electronic_permittivity": 6.78, "refractive_index_at_589_nm": 2.92, "refractive_index_at_589_nm_by_polarisation": {"perpendicular to the ab plane": 2.72, "along b": 3.02, "along a": 3.02}, "birefringence_at_long_wavelengths": 0.165, "birefringence_at_589_nm": 0.299, "abbe_number": null, "onset_of_direct_absorption_at_1_per_μm_eV": 2.88, "onset_above_band_gap_eV": 1.07, "onset_of_direct_absorption_at_10_per_μm_eV": 2.99, "direct_absorption_at_589_nm_per_μm": 0.0077, "efficiency_of_an_ideal_solar_cell_0.5_μm_thick_by_direct_absorption_percent": 3.8}, "structure": {"cell": {"a": 7.58, "b": 4.378, "c": 7.843, "beta": 108.79}, "sites": [["Na", "1a", 0, 0, 0], ["Na", "1e", 0.5, 0.5, 0], ["Er", "1f", 0, 0.5, 0.5], ["Y", "1g", 0.5, 0, 0.5], ["Te", "2m", 0.2423, 0, 0.7337], ["Te", "2n", 0.2527, 0.5, 0.2649]], "relaxed_in": "r²SCAN+rVV10", "starting_structure": "a calculated one from the Alexandria database"}, "ground_state": {"method": "r²SCAN+rVV10", "program": "our DFT code", "energy_above_hull_meV_per_atom": 0, "magnetic_order_without_4f_moments": "none"}, "notes_on_the_results": {"notes": ["Every transition is moved up by 0.34 eV, which makes the least direct gap 1.82 eV, as in HSE06. That is also its band gap.", "The transition across r²SCAN+rVV10's least direct gap, at Γ, is forbidden or nearly so: its Kane energy 2|p|²/m is under 0.01 eV. The first transition at that point whose mean Kane energy is 1 eV or more lies 1.07 eV higher.", "Direct absorption that is under 1 per μm, but can still matter in a thick piece, begins at the least direct gap of 1.82 eV.", "Some polarisation reaches 1 per μm at 2.88 eV, and at 3.01 eV all of them do, a spread of 0.13 eV. The first polarisation lies along a and the last perpendicular to the ab plane, 90° apart.", "Up to 9 eV, the mean ε₂, smoothed by 0.1 eV, has peaks of 15 at 3.2 eV and 11 at 5.3 eV.", "Light of 589 nm lies above the direct gap, so the index there is the real part of a complex one, which we haven't tested and which can change fast with the wavelength. The mean index rises by 0.3777 from 656 to 486 nm, for an Abbe number of 5.1, which doesn't count, since the crystal absorbs at or near those wavelengths.", "Sunlight (AM1.5G) offers 19.2 mA/cm² above the band gap of 1.82 eV, of which a film 500 nm thick on a mirror, with no reflection at its front, absorbs 2.8. With only the radiative loss of a perfect absorber with that gap, a film's efficiency would be 3.8%.", "Spin–orbit coupling, which is left out, narrows the least direct gap by an estimated 0.31 eV, and may move the onsets by as much. The absorption at 589 nm could then be much stronger. A solar cell's efficiency could be far from this one.", "The remaining notes are on the crystal's structure and ground state.", "The ground state's band edges weren't searched for again with spin–orbit coupling, so its gap with that may be too wide."]}, "run_times": {"this_property": ["Our DFT code, HSE06 single point with band energies (8 atoms, 54 k-points, bands at 3 k-points): 3.1 min on 16 vCPUs (Intel Xeon).", "Our DFT code, r²SCAN+rVV10 single point with independent-particle optics (8 atoms, 80 k-points, 106 bands, k·p interpolation between the k-points): 2.1 min on 4 vCPUs (Intel Xeon).", "Our DFT code, r²SCAN+rVV10 single point with independent-particle optics (8 atoms, 80 k-points, 1 k-point for the optics, 24 empty bands): 53 s on 4 vCPUs (Intel Xeon).", "Together these used 62 vCPU-minutes."]}}